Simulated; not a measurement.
{"formula": "Ni2ZrGa", "space_group": "Fm-3m", "property": "shifts of the vibrations at Γ with pressure", "method": {"name": "harmonic modes at Γ, from force constants by perturbation theory in r²SCAN, in cells with 2% less and more volume, with the shape and atoms relaxed", "program": "The DFT code, with our own scripts for the modes and their slopes", "known_error": "In our only test on a metal, Sb, the slope was nearly twice the measured one, while in 14 insulators without moments, half of 62 measured slopes, all under 10 cm⁻¹ per GPa, were met within 0.4."}, "notes": ["A Grüneisen parameter is −d ln ν/d ln V, and a slope is that times the frequency over the bulk modulus, both at zero pressure and 0 K.", "In our tests, two codes' Grüneisen parameters differed by up to 0.15 for lines above 170 cm⁻¹, and mostly by up to 0.4 for those from 90 to 150, and none under 90 was compared. For a line near 90 cm⁻¹ that pressure softens fast, they were −5.9 and −4.4.", "In our tests on 20 non-magnetic metals in r²SCAN, 1.5 times the k-points along each axis changed the highest line's Grüneisen parameter by 3% or less in 18, and by 10 and 14% in the other two.", "The k-points can move a metal's low modes far: in our tests a denser mesh raised one by half in one metal, and made a large imaginary one real in another.", "The remaining notes are on the crystal's structure and ground state.", "A real form can lie above another if it is made at high pressure or temperature. DFT can also misrank two forms, as r²SCAN puts rutile above anatase, and hcp Co above bcc."], "caution": "Some of these results are doubtful; see the notes after them.", "values": {"highest_mode_slope_cm-1_per_GPa": 2.4, "highest_mode_gruneisen_parameter": 1.78, "least_gruneisen_parameter_of_modes_from_50_cm-1": 1.78, "modes": [{"frequency_cm-1": 74, "symmetry": "T2g", "allowed_in": "Raman", "gruneisen_parameter": 6.7, "slope_cm-1_per_GPa": 3.0, "kinetic_energy_and_motion": "Ni 100%"}, {"frequency_cm-1": 179, "symmetry": "T1u", "allowed_in": "infrared", "gruneisen_parameter": 2.34, "slope_cm-1_per_GPa": 2.5, "kinetic_energy_and_motion": "Ga 68%, Ni 31%"}, {"frequency_cm-1": 226, "symmetry": "T1u", "allowed_in": "infrared", "gruneisen_parameter": 1.78, "slope_cm-1_per_GPa": 2.4, "kinetic_energy_and_motion": "Zr 66%, Ni 27%"}], "bulk_modulus_GPa": 168}, "structure": {"cell": {"a": 6.063}, "sites": [["Ni", "8c", 0.25, 0.25, 0.25], ["Zr", "4a", 0, 0, 0], ["Ga", "4b", 0.5, 0.5, 0.5]], "relaxed_in": "r²SCAN", "starting_structure": "a measured one from the Crystallography Open Database"}, "ground_state": {"method": "r²SCAN", "program": "dft", "energy_above_hull_meV_per_atom": 66, "magnetic_order": "none"}, "notes_on_the_results": {"notes": ["If it's really a metal, free electrons largely hide the infrared lines.", "A separate calculation of its harmonic spectrum, by frozen waves, found no imaginary mode at its own wavevectors.", "The remaining notes are on the crystal's structure and ground state.", "The crystal lies 66 meV per atom above another structure of this formula, one from OQMD in space group P6_3/mmc."]}, "run_times": {"this_property": ["r²SCAN relaxation in a fixed cell, 3 runs (4 atoms, 16×16×16 k-mesh, 1 step): 9 to 10 s each on 4 vCPUs (AMD EPYC), summing to 28 s.", "r²SCAN DFPT Γ-point phonons with their ground state, 3 runs (4 atoms, 15×15×15 k-mesh): 1.7 to 2.3 min each on 16 vCPUs, summing to 5.8 min.", "Together these used 94 vCPU-minutes."]}}